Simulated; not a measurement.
{"formula": "Mn2Ti2O7", "space_group": "C2/m", "property": "magnetic ground state among collinear orders", "method": {"name": "r²SCAN+U (U = 1.7 eV on Mn and 1.4 eV on Ti)", "program": "dft", "known_error": "On oxides and halides with a U in our tests, it told rightly whether a magnet has a net moment or is an antiferromagnet in 158 of 184, missed measured ordered moments by 0.3 μB on average, and gave an order to 10 of 11 that really have none. Its competing phases and elements may have used any of our builds. Put on one zero, their energies agreed within 0.13 meV per atom in nine of ten, but about one magnetic run in fifty ended in another state."}, "notes": ["The moments are spins alone, and a site's is that within a sphere whose radius is about 0.4 of its atom's shortest bond.", "A label such as O3 counts that element's sites, in the structure's order.", "In our tests on oxides, the gap in r²SCAN with a U missed measured ones by 0.5 eV on average, and was about as often too wide as too narrow."], "caution": "Some of these results are doubtful; see the notes after them.", "structure": {"cell": {"a": 6.147, "b": 8.733, "c": 5.098, "beta": 95.74}, "sites": [["Mn", "4g", 0, 0.3115, 0], ["Ti", "4i", 0.2676, 0, 0.397], ["O", "2c", 0, 0, 0.5], ["O", "4i", 0.4224, 0, 0.7372], ["O", "8j", 0.2489, 0.1806, 0.2027]], "relaxed_in": "r²SCAN+U (U = 1.7 eV on Mn and 1.4 eV on Ti)", "starting_structure": "a calculated one from the Alexandria database"}, "values": {"magnetic_order": "ferromagnetic", "kind_of_order_is_decided_in_this_method": false, "net_moment_μB_per_formula_unit": 8.0, "magnetisation_T": 0.68, "site_moments_μB": {"Mn": 3.45, "Ti": 0.04, "O3": -0.04}, "list_of_orders": [{"order": "spins opposed in none of the Mn–Mn pairs at 3.26 Å, none at 3.29 Å and all at 5.10 Å", "energy_meV_per_magnetic_atom": 0.0}, {"order": "parallel spins", "energy_meV_per_magnetic_atom": 0}, {"order": "spins opposed in half of the Mn–Mn pairs at 3.26 Å, none at 3.29 Å and half at 5.10 Å", "energy_meV_per_magnetic_atom": 6.1}, {"order": "spins opposed in half of the Mn–Mn pairs at 3.26 Å, none at 3.29 Å and all at 5.10 Å", "energy_meV_per_magnetic_atom": 6.1}, {"order": "spins opposed in all of the Mn–Mn pairs at 3.26 Å, none at 3.29 Å and all at 5.10 Å", "energy_meV_per_magnetic_atom": 11.6}]}, "ground_state": {"method": "r²SCAN+U", "program": "dft", "energy_above_hull_meV_per_atom": 123}, "notes_on_the_results": {"notes": ["By their coarse meshes of k-points, the list's energies can be several meV off.", "The magnetic order is undecided, since the lowest states are too close to rank with confidence. One of them has opposed spins and no net moment, and the values are for another.", "This is the lowest state found from 13 collinear starts. The list's distances and energies, per Mn, are from rougher runs with fewer k-points, on the structure relaxed from parallel spins. With the full k-points, and relaxed only where that promised a gain, the best other state lies within 0.1 meV per Mn of it. The gap depends on the order: in r²SCAN+U and on the same k-points, another state, with opposed spins and no net moment, has a gap that is 0.16 eV wider. The list leaves out further states, from +6.5 up.", "The electrons with a U may settle in several states, and this is the lowest that a search found in this cell."]}}